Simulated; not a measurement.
{"formula": "K2NaPuF8", "space_group": "I4/mmm", "property": "relaxed structure and formation energy", "method": {"name": "r²SCAN+U (U = 1 eV on Pu)", "program": "dft", "known_error": "On 18 oxides and halides of Np and Pu in our tests, each left out of the fit of its elements' energies, it missed measured formation enthalpies by 0.04 eV per atom on average, but, partly against estimated enthalpies, it put some halides 0.05 to 0.27 too low."}, "notes": ["A learned potential took the relaxation's first steps, and DFT finished it. No distortion of lower symmetry was looked for, except any that an order of spins or orbitals brings, so the crystal may be unstable against one.", "The values with spin–orbit coupling rest on a further run, with no atom moved and the spins started along c. All the others leave it out.", "The hull is built from a list of measured and predicted phases of these elements, in the same method. Most of those were relaxed by a learned potential and then loosely by DFT, which in a few left the potential's cell as it was.", "The energies of the metals with a U, and of O₂, F₂ and Cl₂, each have a shift that is fitted to measured formation enthalpies.", "The density takes Pu's mass number as 244.", "The formation energy is relative to bcc K, bcc Na, Pu's fitted energy and F₂'s fitted energy.", "Our list of phases has no other structure of this formula, so none was compared.", "The moments on plutonium are the spins alone, without the orbital moment, which opposes the spin and is usually as large or larger. The real moments on plutonium, and their order, may be quite different, or they may vanish.", "Plutonium has no stable isotope, so this crystal is radioactive.", "The formation energy isn't corrected for spin–orbit coupling.", "In our tests on NpO₂ and PuO₂, the gap in r²SCAN+U was 0.9 to 1.4 eV too narrow (against the measured gaps in McCleskey et al., J. Appl. Phys. 113, 013515, 2013).", "With spin–orbit coupling a gap in r²SCAN+U is usually too narrow, so it needn't be nearer the real one than the gap without.", "r²SCAN+U can choose the wrong magnetic order, or give one to a crystal that really has none."], "caution": "Some of these results are doubtful; see the notes after them.", "values": {"formation_energy_eV_per_atom": -3.275, "energy_above_hull_meV_per_atom": 16, "band_gap_eV": 2.14, "gap_is_direct": false, "least_direct_gap_eV": 2.18, "density_g_per_cm3": 4.44, "volume_Å3_per_atom": 15.5, "magnetic_order": "ferromagnetic", "kind_of_order_is_decided_in_this_method": false, "net_moment_μB_per_formula_unit": 3.0, "band_gap_with_spin_orbit_eV": 1.98, "dimensions_of_bonding": 3, "is_polar": false, "nearest_neighbours_Å": {"Pu–F": 2.18, "Na–F": 2.48, "K–F": 2.65}, "neighbours": {"K": "8 F at 2.65 Å [distorted KF₈ cube]", "Na": "8 F at 2.48 Å [NaF₈ cube]", "Pu": "8 F at 2.18 Å [PuF₈ cube]", "F": "1 Pu at 2.18 Å, 1 Na at 2.48 Å and 2 K at 2.65 Å"}, "shortest_distances_of_other_pairs_Å": {"K–K": 3.93, "Na–Pu": 3.93}, "lowest_mixture_of_other_formulas": [{"formula": "K3PuF8", "space_group": "I4/mmm", "share_of_atoms": 0.667, "formation_energy_eV_per_atom": -3.307, "structure_is_from": "OQMD"}, {"formula": "Na3PuF8", "space_group": "I4/mmm", "share_of_atoms": 0.333, "formation_energy_eV_per_atom": -3.259, "structure_is_by_analogy": true}], "energy_above_that_mixture_meV_per_atom": 16}, "structure": {"cell": {"a": 5.557, "c": 12.05}, "sites": [["K", "4d", 0, 0.5, 0.25], ["Na", "2a", 0, 0, 0], ["Pu", "2b", 0, 0, 0.5], ["F", "16m", 0.2275, 0.2275, 0.3964]], "relaxed_in": "r²SCAN+U (U = 1 eV on Pu)", "before_relaxation": {"source": "a calculated one, made by putting other elements into a structure from the Materials Project or the Crystallography Open Database and relaxing it with the learned potential PET-OMat", "space_group": "I4/mmm", "cell": {"a": 5.671, "c": 12.19}, "sites": [["K", "4d", 0, 0.5, 0.25], ["Na", "2a", 0, 0, 0], ["Pu", "2b", 0, 0, 0.5], ["F", "16m", 0.2248, 0.2248, 0.3968]]}}, "notes_on_the_results": {"notes": ["Another state ties with parallel spins, which are shown by convention.", "The lowest orders that were compared lie within 1 meV per magnetic atom of each other, so in this method the crystal would order only below about 10 K, if at all, unless other pairs of spins couple more strongly.", "Through its 8 F, Na shares edges with 4 Pu. Through its 8 F, Pu shares edges with 4 Na. That count leaves out K.", "The magnetic order is undecided, since the lowest states are too close to rank with confidence.", "The gap depends on the order: in r²SCAN+U and on the same k-points, another state, with opposed spins and no net moment, has a gap that is 0.09 eV wider.", "Occupations of the f shells' natural orbitals, out of 1 for each spin, with U = 1 eV on Pu: Pu, majority 0.98 × 3, 0.22, 0.19, 0.18 × 2 and minority 0.20, 0.12 × 3, 0.06 × 3. These 5f orbitals are found without spin–orbit coupling, which would mix them, so the real states are combinations of them.", "The electrons with a U may settle in several states, and this is the lowest that a search found in this cell.", "The band gap is indirect, from the zone-boundary point k = (0.5, 0.5, 0) to the zone-boundary point k = (0.5, 0, 0.5). Both edges of the gap belong to the majority spin. The least direct gap within one spin lies at the zone-boundary point k = (0.5, 0.5, 0). Here k is in the reciprocal axes of the conventional cell."]}, "run_times": {"relaxation_and_ground_state": ["r²SCAN+U single point, 10 runs: from 7 s (12 atoms, 32 k-points, light settings) to 39 s (12 atoms, 256 k-points, spin-polarised) on 4 vCPUs (Intel Xeon), summing to 3.2 min.", "r²SCAN+U single point, 3 runs (spin-polarised): from 11 s (12 atoms, 75 k-points) to 33 s (24 atoms, 128 k-points) on 16 vCPUs (Intel Xeon), summing to 58 s.", "r²SCAN+U search for the lowest filling of the orbitals, 2 runs (12 atoms, 16 k-points, spin-polarised, light settings): 7 to 81 s each on 4 vCPUs (Intel Xeon).", "r²SCAN+U relaxation (12 atoms, 75 k-points, spin-polarised, 7 steps): 26 s on 16 vCPUs (Intel Xeon).", "r²SCAN+U single point with band energies (12 atoms, 256 k-points, bands at 38 k-points, spin-polarised): 12 s on 16 vCPUs (AMD EPYC).", "r²SCAN+U single point with band energies, 2 runs (12 atoms, spin-polarised): 33 s (32 k-points, bands at 11 k-points) and 62 s (256 k-points, bands at 9 k-points) on 4 vCPUs (Intel Xeon).", "r²SCAN+U+SOC single point with band energies (12 atoms, 32 k-points, bands at 11 k-points): 2.0 min on 4 vCPUs (Intel Xeon).", "r²SCAN+U+SOC single point with band energies (12 atoms, 32 k-points, with a search for the band edges over many further k-points): 91 s on 16 vCPUs (Intel Xeon).", "Together these used 83 vCPU-minutes."]}}